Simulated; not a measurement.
{"formula": "CeNb6Cl18", "space_group": "R-3", "property": "electric field gradients and quadrupole couplings", "method": {"name": "r²SCAN+U (U = 1 eV on Ce)", "program": "dft", "known_error": "In our tests on 74 crystals, none a known magnet or with a U, 83 quadrupole couplings lay typically 10% from the measured ones, but small ones can be far off, and in four salts with nearly degenerate d orbitals Fe's Mössbauer splittings were mostly 1.6 to 3 times too large."}, "notes": ["The gradients are for atoms at rest. Vzz is the tensor's principal value of largest size. A coupling is the size of eQVzz/h, for the isotope's tabulated quadrupole moment Q (Stone, IAEA, INDC(NDS)-0833, 2021). A site's number counts its element's sites in the structure's order.", "Spin–orbit coupling is left out, which can move the gradients at and beside Ce. In our tests it moved some heavy elements' by next to nothing, and Bi's in Bi₂Se₃ by over half.", "The gradients are those of the magnetic state, whose order, uneven filling of the orbitals or slight distortion can give a site a gradient or an asymmetry that the structure's symmetry forbids. Where it makes a site's atoms differ, the largest is given. An NQR line leaves out the hyperfine field of that order, which would split it.", "The remaining notes are on the crystal's structure and ground state.", "In our tests on UO₂, CeO₂ and CeF₃, the gap in r²SCAN+U was about 1 to 3 eV too narrow (against the measured gaps in Chen and Kaltsoyannis, J. Phys. Chem. C 126, 11426, 2022; Lukens et al., Chemical Science, 2023; and Itoh et al., Journal of Luminescence, 2009).", "r²SCAN+U can choose the wrong magnetic order, or give one to a crystal that really has none."], "caution": "The crystal's structure or ground state is in some doubt; see the notes after the results.", "structure": {"cell": {"a": 9.502, "c": 25.94}, "sites": [["Ce", "3a", 0, 0, 0], ["Nb", "18f", 0.0397, 0.1961, 0.5466], ["Cl", "18f", 0.024, 0.2495, 0.9381], ["Cl", "18f", 0.0457, 0.2272, 0.3922], ["Cl", "18f", 0.0617, 0.2579, 0.167]], "relaxed_in": "r²SCAN+U (U = 1 eV on Ce)", "starting_structure": "a guess, made by putting other elements into another crystal's structure, and relaxing or resizing it with learned potentials"}, "values": {"sites": {"Ce": {"Vzz_1e21_V_per_m2": null}, "Nb": {"Vzz_1e21_V_per_m2": -7.22, "asymmetry": 0.01, "isotope": "93Nb", "quadrupole_coupling_size_MHz": 55.9, "highest_NQR_line_MHz": 9.31}, "Cl1": {"Vzz_1e21_V_per_m2": 10.7, "asymmetry": 0.22, "Vzz_axis": "towards a neighbouring Nb", "isotope": "35Cl", "quadrupole_coupling_size_MHz": 21.1, "highest_NQR_line_MHz": 10.6}, "Cl2": {"Vzz_1e21_V_per_m2": -7.73, "asymmetry": 0.45, "Vzz_axis": "at 90° to its shortest bond (to Nb)", "isotope": "35Cl", "quadrupole_coupling_size_MHz": 15.3, "highest_NQR_line_MHz": 7.89}, "Cl3": {"Vzz_1e21_V_per_m2": -7.73, "asymmetry": 0.47, "Vzz_axis": "at 90° to its shortest bond (to Nb)", "isotope": "35Cl", "quadrupole_coupling_size_MHz": 15.3, "highest_NQR_line_MHz": 7.91}}}, "ground_state": {"method": "r²SCAN+U", "program": "dft", "energy_above_hull_meV_per_atom": 0, "magnetic_order": "ferrimagnetic", "kind_of_order_is_decided_in_this_method": false}, "notes_on_the_results": {"notes": ["In 10²¹ V/m², Vzz comes out as −1.62 (asymmetry 0.00) at Ce. That isn't given as a value, since the f shell may be partly filled, and this calculation can't be relied on for which of its orbitals are filled.", "The remaining notes are on the crystal's structure and ground state.", "The magnetic order is undecided, since the lowest states are too close to rank with confidence.", "The electrons with a U may settle in several states, and this is the lowest that a search found in this cell."]}, "run_times": {"this_property": ["r²SCAN+U single point with electric field gradients, 2 runs (25 atoms, 4×4×4 k-mesh, spin-polarised): 5.5 to 8.8 min each on 16 vCPUs (Intel Xeon).", "r²SCAN+U single point (25 atoms, 4×4×4 k-mesh, spin-polarised): 7.8 min on 16 vCPUs (Intel Xeon).", "Together these used 5.9 vCPU-hours."]}}